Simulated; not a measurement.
{"formula": "Ag4SbS4", "space_group": "Cmcm", "property": "Mössbauer parameters", "of": {"nucleus": "121Sb"}, "method": {"name": "r²SCAN", "program": "dft", "known_error": "In our tests its isomer shifts missed 16 measured ones by 0.5 mm/s on average, and its quadrupole couplings missed 83 measured ones of various elements, three of them Sb's, by 10% in the median."}, "notes": ["The parameters are for atoms at rest. Velocities are for the γ ray of 37.13 keV. The coupling is eQVzz, for the ground level's tabulated quadrupole moment Q of −543 mb (Stone, IAEA, INDC(NDS)-0833, 2021).", "The isomer shift is against InSb, from the density at the nucleus by a straight line that is fitted to the measured shifts of 16 sites. In our tests that line put InSb itself at +0.47 mm/s, and not at zero. How well it ranks similar crystals hasn't been tested.", "Spin–orbit coupling is left out, which can move the gradients at and beside Sb. In our tests it moved some heavy elements' by next to nothing, and Bi's in Bi₂Se₃ by over half.", "Where the asymmetry is near 1, the signs and Vzz's axis say little."], "structure": {"cell": {"a": 10.202, "b": 9.11, "c": 8.923}, "sites": [["Ag", "8e", 0.1828, 0, 0], ["Ag", "8g", 0.1442, 0.2654, 0.25], ["Sb", "4c", 0, 0.6949, 0.25], ["S", "8f", 0, 0.2077, 0.0152], ["S", "8g", 0.1966, 0.5379, 0.25]], "relaxed_in": "r²SCAN", "starting_structure": "a calculated one from the Alexandria database"}, "values": {"sites": {"Sb": {"isomer_shift_mm_per_s": -3.24, "quadrupole_coupling_mm_per_s": 2.44, "Vzz_1e21_V_per_m2": -5.56, "asymmetry": 0.86, "Vzz_axis": "along b"}}}, "ground_state": {"method": "r²SCAN", "program": "dft", "energy_above_hull_meV_per_atom": 102, "magnetic_order": "none"}, "notes_on_the_results": {"notes": ["By Löwdin's projections, Sb's valence shell holds 1.68 s and 2.44 p electrons, of which the p orbital along the axis of Vzz holds 0.87 electrons, and the two across it 0.78 each on average. These counts move charge from anions to cations, so they compare only between sites with like neighbours, and to about 0.03 electron. In our tests an imbalance of under 0.2 electron followed the gradient poorly. In a few test crystals an s electron was worth about −19 mm/s of shift, and a p electron +1."]}, "run_times": {"this_property": ["r²SCAN single point with electric field gradients, 2 runs (18 atoms): 18 s (240 k-points) and 32 s (500 k-points) on 16 vCPUs (Intel Xeon).", "r²SCAN single point (18 atoms, 240 k-points): 21 s on 16 vCPUs (Intel Xeon).", "Together these used 19 vCPU-minutes."]}}